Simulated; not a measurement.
{"material": "CaAg on ZnO(0001)", "family": "contacts to zinc oxide and gallium oxide", "design": {"semiconductor": "ZnO", "face": "(0001)", "contact": "CaAg"}, "name": "CaAg on ZnO(0001)", "semiconductor": "ZnO", "semiconductor_face": "(0001)", "contact": "CaAg", "contact_structure": "relaxed from COD 1509163", "contact_space_group": "Cmcm", "spin": "none, so any magnetic order is left out", "terminating_element": null, "segregated_element": null, "method": "Periodic cells of alternating semiconductor and contact, each with two interfaces and its own orientation of the contact, which takes the strain. The learned potential PET-MAD chose each cell's endings and arrangement. Our DFT code then relaxed all but the semiconductor's middle in r²SCAN (PAW, 480 eV). A barrier joins r²SCAN's Fermi level to the bulk's HSE06 band edges through the electrostatic potential in that middle, with spin–orbit coupling in the valence edge. It is the named face's, and the interface energy is the mean of that face's and the opposite one's. The interface energy is against the bulk semiconductor and the strained contact, whose strain energy is the learned potential's, at the chemical potentials given, which are in the middle of any range that is left free, and against the pure element for any added atoms. That with no reservoir has each cell at the potentials that favour it least, of those that the two crystals allow. A relaxation has settled once its forces are under 0.12 eV/Å and the next step promises under 0.03 eV, or once they are under 0.35 eV/Å and two steps have gained under 0.03 eV.", "check_against_measurements": {"summary": "This method failed its comparison with measurements on such contacts. Against published electron barriers of 28 contacts on ZnO and β-Ga₂O₃, it was 0.57 eV off (root mean square), and 0.28 eV too low on average. The difference between two contacts was 0.75 eV off, which is worse than the 0.25 eV of predicting none, as it makes barriers vary with the metal far more than measured ones do. Compounds and interface energies are unchecked. That comparison came before the search was made to favour stoichiometric faces, and a rerun of most of its cases was still worse than predicting none. The calculated gaps of ZnO and β-Ga₂O₃ are only 2.50 and 4.19 eV, against a measured 3.35 (as quoted in Allen's thesis, University of Canterbury, 2008) and 4.88 (as quoted by Mock et al., Physical Review B 96, 245205, 2017), so hole barriers are probably too low. So these values are this method's, and aren't known to be a real contact's.", "properties": {}}, "notes": ["on this polar face the barrier is rough, as the potential's slope in the semiconductor's middle is followed in a straight line to the face", "every interface is clean and at 0 K; the search lets the outer 3 to 4 Å of each crystal mix, which for a reactive metal can take up most or all of the contact, as that may be only 11 Å thick", "the search is short and can miss the lowest arrangement, and the barriers have no image lowering or band bending", "the k-mesh is shifted to leave out the zone's centre, so states at a band's very edge aren't sampled; a negative barrier means that the Fermi level lies in the band, and its size is rough", "VASP supplied the band edges' small steps from the k-mesh to the true extrema, and the spin–orbit shift", "in choosing the cells, any more or less O than a stoichiometric face has was priced at whichever end of the semiconductor's range of chemical potentials favours it least", "the search could add or remove outer atoms, so the element that meets the contact needn't be the one that usually ends this face"], "caution": "Some of these results are doubtful; see the notes after them.", "electron_barrier_eV": -0.27, "hole_barrier_eV": 2.77, "hse06_band_gap_eV": 2.5, "interface_energy_J_per_m2": -2.47, "interface_energy_with_no_reservoir_J_per_m2": -1.41, "values_are": "means over the cells", "cells_without_a_result": 0, "barrier_standard_error_eV": 1.02, "barrier_standard_error_is": "from these cells' scatter", "chemical_potentials_against_the_elements_eV": {"Zn": -1.64, "O": -1.64, "Ca": -0.31, "Ag": -0.31}, "cells": [{"contact_face": "(001)", "contact_strains_percent": [5.0, -6.8], "area_angstrom2": 45.4, "formula": "Ag8Ca13O47Zn44", "electron_barrier_eV": -1.29, "hole_barrier_eV": 3.79, "interface_energy_J_per_m2": -2.69, "rough_electron_barrier_at_the_opposite_face_eV": 0.12, "depth_of_the_deepest_atom_whose_bonding_differs_from_the_bulks_angstrom": 5.4, "k_mesh": [6, 4, 1], "largest_force_eV_per_angstrom": 0.087, "relaxation_settled": true, "thickest_mixed_layer_angstrom": 5.6, "contact_atoms": 21, "contact_atoms_over_3.6_angstrom_from_the_semiconductors": 3, "structure_from_the_learned_potential": {"lattice_angstrom": [[0.0, 5.61, 0.0], [-8.097, -2.805, 0.0], [-0.048, 3.112, 35.987]], "species": ["Ag", "O", "Ag", "Ca", "Ca", "Ca", "O", "O", "O", "O", "O", "Ca", "Zn", "Zn", "Zn", "Zn", "O", "O", "O", "O", "O", "Zn", "Zn", "Zn", "Zn", "Zn", "O", "O", "O", "O", "O", "Zn", "Zn", "Zn", "Zn", "Zn", "O", "O", "O", "O", "O", "Zn", "Zn", "Zn", "Zn", "Zn", "O", "O", "O", "O", "O", "Zn", "Zn", "Zn", "Zn", "Zn", "O", "O", "O", "O", "O", "Zn", "Zn", "Zn", "Zn", "Zn", "O", "O", "O", "O", "O", "Zn", "Zn", "Zn", "Zn", "Zn", "Zn", "Zn", "Zn", "O", "O", "O", "O", "O", "Zn", "Zn", "Zn", "O", "O", "Ca", "Zn", "O", "O", "Ca", "Ca", "O", "Ca", "O", "Zn", "Zn", "Ca", "Ag", "Ag", "Zn", "Ca", "Ca", "Ag", "Ag", "Ca", "Ca", "Ag", "Ag"], "cartesian_positions_angstrom": [[-6.774, 2.294, -14.681], [-1.702, 1.068, -13.626], [-4.692, -1.499, -13.883], [-3.8, 1.438, -12.791], [-1.583, 4.682, -12.638], [-7.818, -1.058, -12.721], [-2.966, 0.079, -11.022], [-1.615, 2.967, -10.915], [-6.768, -0.022, -11.014], [-0.05, 0.103, -10.979], [-4.769, 2.42, -10.967], [-4.852, -1.017, -10.432], [-6.548, 1.818, -10.377], [-3.085, 1.866, -10.086], [-1.534, 4.762, -9.955], [-0.127, 1.934, -10.006], [-6.494, 1.867, -8.326], [-3.216, 1.863, -8.158], [-4.854, -0.94, -8.181], [-1.61, 4.683, -8.066], [-0.016, 1.872, -8.105], [-4.894, 2.794, -7.573], [-6.447, 0.031, -7.551], [-3.283, -0.008, -7.476], [-8.027, 2.789, -7.488], [-1.635, 2.799, -7.431], [-6.474, 0.008, -5.579], [-3.246, 0.003, -5.524], [-4.867, 2.799, -5.594], [0.017, 0.002, -5.537], [-1.623, 2.809, -5.494], [0.016, 1.875, -4.899], [-4.87, -0.95, -4.908], [-6.465, 1.862, -4.895], [-1.615, 4.693, -4.893], [-3.261, 1.875, -4.894], [0.0, 1.87, -2.929], [-4.858, -0.935, -2.929], [-6.478, 1.87, -2.929], [-1.619, 4.675, -2.929], [-3.239, 1.87, -2.929], [-6.478, 0.0, -2.296], [-3.239, 0.0, -2.296], [-4.858, 2.805, -2.296], [0.0, 0.0, -2.296], [-1.619, 2.805, -2.296], [-6.478, 0.0, -0.316], [-3.239, 0.0, -0.316], [-4.858, 2.805, -0.316], [0.0, 0.0, -0.316], [-1.619, 2.805, -0.316], [0.0, 1.87, 0.316], [-4.858, -0.935, 0.316], [-6.478, 1.87, 0.316], [-1.619, 4.675, 0.316], [-3.239, 1.87, 0.316], [0.0, 1.87, 2.296], [-4.858, -0.935, 2.296], [-6.478, 1.87, 2.296], [-1.619, 4.675, 2.296], [-3.239, 1.87, 2.296], [-6.478, 0.0, 2.929], [-3.239, 0.0, 2.929], [-4.858, 2.805, 2.929], [0.0, 0.0, 2.929], [-1.619, 2.805, 2.929], [-6.494, 0.005, 5.032], [-3.249, 0.023, 4.882], [-4.865, 2.793, 4.952], [-0.037, 0.008, 4.928], [-1.592, 2.787, 4.901], [-0.023, 1.83, 5.591], [-4.817, -0.948, 5.501], [-6.527, 1.93, 5.553], [-1.645, 4.681, 5.721], [-3.223, 1.879, 5.373], [-6.349, 0.075, 7.679], [-1.64, 3.122, 7.665], [-2.856, -0.084, 7.779], [-6.457, 1.992, 7.599], [-4.714, -0.871, 7.52], [0.043, 1.959, 7.796], [-3.079, 1.849, 8.208], [-1.54, 4.597, 8.988], [-4.852, 2.926, 8.313], [-8.003, 2.845, 8.515], [-3.082, 2.18, 10.273], [-4.786, 3.085, 10.232], [-7.853, 3.092, 10.519], [-8.045, -0.331, 10.522], [-1.477, 5.088, 10.915], [-1.851, 3.27, 11.468], [-2.866, 0.677, 11.478], [-6.212, 2.311, 11.807], [-4.334, -0.925, 11.773], [-6.366, 0.058, 11.937], [-2.56, 2.1, 13.219], [-4.592, 2.99, 13.273], [-6.67, -0.022, 13.871], [-0.201, 4.597, 14.751], [-5.435, 2.697, 15.222], [-4.125, -0.242, 15.26], [-0.418, 1.555, 15.276], [-1.905, 3.726, 16.265], [-6.764, -0.157, 17.421], [-2.696, 1.08, 17.58], [-8.103, 2.555, 17.487], [-3.984, 3.91, 17.75], [-1.734, 3.967, 20.214], [-5.892, 2.724, 19.761], [-0.536, 1.154, 19.892], [-4.465, -0.048, 19.889]]}, "structure_relaxed_in_r2scan": {"lattice_angstrom": [[0.0, 5.61, 0.0], [-8.097, -2.805, 0.0], [-0.083, 3.038, 35.966]], "species": ["Ag", "O", "Ag", "Ca", "Ca", "Ca", "O", "O", "O", "O", "O", "Ca", "Zn", "Zn", "Zn", "Zn", "O", "O", "O", "O", "O", "Zn", "Zn", "Zn", "Zn", "Zn", "O", "O", "O", "O", "O", "Zn", "Zn", "Zn", "Zn", "Zn", "O", "O", "O", "O", "O", "Zn", "Zn", "Zn", "Zn", "Zn", "O", "O", "O", "O", "O", "Zn", "Zn", "Zn", "Zn", "Zn", "O", "O", "O", "O", "O", "Zn", "Zn", "Zn", "Zn", "Zn", "O", "O", "O", "O", "O", "Zn", "Zn", "Zn", "Zn", "Zn", "Zn", "Zn", "Zn", "O", "O", "O", "O", "O", "Zn", "Zn", "Zn", "O", "O", "Ca", "Zn", "O", "O", "Ca", "Ca", "O", "Ca", "O", "Zn", "Zn", "Ca", "Ag", "Ag", "Zn", "Ca", "Ca", "Ag", "Ag", "Ca", "Ca", "Ag", "Ag"], "cartesian_positions_angstrom": [[-6.736, 2.349, -14.733], [-1.699, 1.066, -13.61], [-4.703, -1.484, -13.835], [-3.79, 1.436, -12.789], [-1.605, 4.674, -12.65], [-7.806, -1.07, -12.74], [-2.964, 0.077, -11.011], [-1.626, 2.968, -10.888], [-6.775, -0.034, -11.008], [-0.046, 0.095, -10.978], [-4.768, 2.418, -10.963], [-4.854, -1.02, -10.449], [-6.551, 1.812, -10.406], [-3.092, 1.86, -10.084], [-1.526, 4.76, -9.962], [-0.135, 1.924, -10.02], [-6.494, 1.865, -8.326], [-3.217, 1.86, -8.147], [-4.853, -0.942, -8.182], [-1.609, 4.682, -8.065], [-0.017, 1.868, -8.107], [-4.895, 2.792, -7.581], [-6.448, 0.03, -7.562], [-3.281, -0.012, -7.479], [-8.026, 2.788, -7.494], [-1.631, 2.798, -7.437], [-6.474, 0.007, -5.58], [-3.246, 0.0, -5.52], [-4.867, 2.797, -5.593], [0.017, -0.0, -5.536], [-1.622, 2.806, -5.493], [0.017, 1.874, -4.904], [-4.871, -0.95, -4.914], [-6.464, 1.86, -4.9], [-1.614, 4.691, -4.898], [-3.26, 1.875, -4.9], [0.0, 1.87, -2.929], [-4.858, -0.935, -2.929], [-6.478, 1.87, -2.929], [-1.619, 4.675, -2.929], [-3.239, 1.87, -2.929], [-6.478, 0.0, -2.296], [-3.239, 0.0, -2.296], [-4.858, 2.805, -2.296], [0.0, 0.0, -2.296], [-1.619, 2.805, -2.296], [-6.478, 0.0, -0.316], [-3.239, 0.0, -0.316], [-4.858, 2.805, -0.316], [0.0, 0.0, -0.316], [-1.619, 2.805, -0.316], [0.0, 1.87, 0.316], [-4.858, -0.935, 0.316], [-6.478, 1.87, 0.316], [-1.619, 4.675, 0.316], [-3.239, 1.87, 0.316], [0.0, 1.87, 2.296], [-4.858, -0.935, 2.296], [-6.478, 1.87, 2.296], [-1.619, 4.675, 2.296], [-3.239, 1.87, 2.296], [-6.478, 0.0, 2.929], [-3.239, 0.0, 2.929], [-4.858, 2.805, 2.929], [0.0, 0.0, 2.929], [-1.619, 2.805, 2.929], [-6.493, 0.011, 5.03], [-3.236, 0.024, 4.896], [-4.868, 2.8, 4.948], [-0.05, 0.008, 4.934], [-1.594, 2.778, 4.906], [-0.016, 1.835, 5.604], [-4.818, -0.938, 5.507], [-6.529, 1.936, 5.555], [-1.639, 4.663, 5.694], [-3.232, 1.887, 5.364], [-6.369, 0.093, 7.705], [-1.646, 3.143, 7.683], [-2.91, -0.062, 7.792], [-6.465, 2.007, 7.594], [-4.734, -0.852, 7.524], [0.032, 1.971, 7.805], [-3.086, 1.865, 8.19], [-1.567, 4.668, 8.933], [-4.865, 2.935, 8.32], [-7.994, 2.861, 8.537], [-3.092, 2.166, 10.276], [-4.78, 3.092, 10.23], [-7.834, 3.044, 10.517], [-8.022, -0.381, 10.624], [-1.474, 5.076, 10.908], [-1.848, 3.254, 11.43], [-2.852, 0.67, 11.474], [-6.191, 2.286, 11.827], [-4.321, -0.932, 11.802], [-6.343, 0.047, 11.966], [-2.568, 2.094, 13.226], [-4.584, 2.99, 13.275], [-6.584, -0.002, 13.952], [-0.21, 4.571, 14.667], [-5.431, 2.704, 15.219], [-4.132, -0.237, 15.269], [-0.422, 1.539, 15.249], [-1.912, 3.789, 16.232], [-6.755, -0.153, 17.423], [-2.679, 1.111, 17.552], [-8.076, 2.557, 17.462], [-3.952, 3.928, 17.764], [-1.706, 3.96, 20.209], [-5.878, 2.729, 19.758], [-0.538, 1.124, 19.861], [-4.42, -0.018, 19.888]]}}, {"contact_face": "(110)", "contact_strains_percent": [5.2, -6.7], "area_angstrom2": 54.5, "formula": "Ag12Ca18O56Zn53", "electron_barrier_eV": 0.74, "hole_barrier_eV": 1.75, "interface_energy_J_per_m2": -2.26, "rough_electron_barrier_at_the_opposite_face_eV": -0.62, "depth_of_the_deepest_atom_whose_bonding_differs_from_the_bulks_angstrom": 5.2, "k_mesh": [6, 4, 1], "largest_force_eV_per_angstrom": 0.509, "relaxation_settled": false, "thickest_mixed_layer_angstrom": 4.0, "contact_atoms": 30, "contact_atoms_over_3.6_angstrom_from_the_semiconductors": 10, "structure_from_the_learned_potential": {"lattice_angstrom": [[0.0, 5.61, 0.0], [-9.716, 0.0, 0.0], [-5.059, 1.341, 37.707]], "species": ["Ag", "Ag", "Ag", "Ag", "O", "O", "Ca", "Ca", "Ca", "Ca", "O", "O", "O", "O", "O", "O", "Zn", "Zn", "Zn", "Zn", "Zn", "Zn", "O", "O", "O", "O", "O", "O", "Zn", "Zn", "Zn", "Zn", "Zn", "Zn", "O", "O", "O", "O", "O", "O", "Zn", "Zn", "Zn", "Zn", "Zn", "Zn", "O", "O", "O", "O", "O", "O", "Zn", "Zn", "Zn", "Zn", "Zn", "Zn", "O", "O", "O", "O", "O", "O", "Zn", "Zn", "Zn", "Zn", "Zn", "Zn", "O", "O", "O", "O", "O", "O", "Zn", "Zn", "Zn", "Zn", "Zn", "Zn", "O", "O", "O", "O", "O", "O", "Zn", "Zn", "Zn", "Zn", "Zn", "Zn", "Zn", "Zn", "Zn", "Zn", "O", "Zn", "O", "O", "O", "O", "Zn", "O", "Ca", "Ca", "Ca", "O", "Zn", "O", "O", "O", "Zn", "O", "Zn", "Ca", "O", "Zn", "Ca", "Ca", "Zn", "Ag", "Ag", "Ag", "Ag", "Ca", "Ca", "Ca", "Ca", "Ag", "Ag", "Ag", "Ag", "Ca", "Ca", "Ca", "Ca"], "cartesian_positions_angstrom": [[-8.57, 2.443, -15.269], [-3.74, 2.832, -14.776], [-6.185, 1.185, -14.764], [-1.331, 1.495, -14.296], [-4.763, 5.018, -13.95], [-8.348, 4.653, -13.604], [-6.34, 3.869, -12.893], [-0.474, 3.907, -12.582], [-4.162, 0.925, -12.476], [-8.26, 0.917, -12.457], [-6.472, 5.551, -11.062], [-4.882, 2.764, -10.996], [-8.115, 2.732, -11.01], [-9.676, 5.57, -10.877], [-1.571, 2.933, -10.775], [-3.26, 0.104, -10.647], [-6.436, 1.811, -10.179], [-4.837, 4.602, -10.153], [-8.066, 4.556, -10.148], [-0.069, 1.852, -10.097], [-1.657, 4.79, -10.03], [-3.169, 2.038, -10.047], [-6.477, 1.852, -8.244], [-4.874, 4.661, -8.208], [-8.081, 4.65, -8.219], [-9.71, 1.861, -8.168], [-1.612, 4.7, -8.102], [-3.239, 1.911, -8.122], [-3.267, 0.017, -7.511], [-6.478, 5.602, -7.522], [-8.081, 2.785, -7.515], [-9.682, 5.602, -7.489], [-4.886, 2.807, -7.495], [-1.6, 2.82, -7.47], [-6.48, 0.001, -5.574], [-8.09, 2.803, -5.568], [-3.25, 0.005, -5.552], [-4.87, 2.808, -5.55], [0.013, 0.001, -5.542], [-1.615, 2.809, -5.523], [-8.09, 4.668, -4.891], [0.007, 1.871, -4.889], [-4.862, 4.678, -4.892], [-6.481, 1.862, -4.889], [-1.623, 4.688, -4.895], [-3.244, 1.874, -4.894], [-8.097, 4.675, -2.929], [0.0, 1.87, -2.929], [-4.858, 4.675, -2.929], [-6.478, 1.87, -2.929], [-1.619, 4.675, -2.929], [-3.239, 1.87, -2.929], [-6.478, 0.0, -2.296], [-8.097, 2.805, -2.296], [-3.239, 0.0, -2.296], [-4.858, 2.805, -2.296], [0.0, 0.0, -2.296], [-1.619, 2.805, -2.296], [-6.478, 0.0, -0.316], [-8.097, 2.805, -0.316], [-3.239, 0.0, -0.316], [-4.858, 2.805, -0.316], [0.0, 0.0, -0.316], [-1.619, 2.805, -0.316], [-8.097, 4.675, 0.316], [0.0, 1.87, 0.316], [-4.858, 4.675, 0.316], [-6.478, 1.87, 0.316], [-1.619, 4.675, 0.316], [-3.239, 1.87, 0.316], [-8.097, 4.675, 2.296], [0.0, 1.87, 2.296], [-4.858, 4.675, 2.296], [-6.478, 1.87, 2.296], [-1.619, 4.675, 2.296], [-3.239, 1.87, 2.296], [-6.478, 0.0, 2.929], [-8.097, 2.805, 2.929], [-3.239, 0.0, 2.929], [-4.858, 2.805, 2.929], [0.0, 0.0, 2.929], [-1.619, 2.805, 2.929], [-6.502, 0.015, 4.908], [-8.092, 2.801, 4.891], [-3.221, -0.012, 5.016], [-4.836, 2.821, 5.015], [-0.066, -0.022, 4.901], [-1.582, 2.8, 4.956], [-8.149, 4.677, 5.442], [0.006, 1.828, 5.692], [-4.918, 4.751, 5.56], [-6.515, 1.863, 5.517], [-1.574, 4.611, 5.676], [-3.172, 1.875, 5.441], [0.053, 5.987, 7.746], [-4.814, 3.145, 7.468], [-3.536, 5.468, 7.634], [-8.357, 2.646, 7.558], [-8.183, 4.622, 7.46], [-6.476, 5.462, 7.975], [-6.4, 1.954, 7.596], [-3.427, 1.821, 8.07], [-1.712, 4.682, 7.769], [-10.106, 1.44, 9.344], [-1.72, 2.833, 8.79], [-6.69, 5.769, 9.869], [-5.046, 1.716, 10.009], [-8.497, 1.184, 10.864], [-1.864, 5.649, 10.366], [-2.04, 3.416, 10.667], [-6.73, 4.404, 11.209], [-8.172, 3.204, 11.933], [-3.648, 0.787, 11.4], [-9.981, 5.572, 12.105], [-10.262, 3.521, 12.006], [-5.172, 3.292, 11.725], [-3.171, 2.517, 12.191], [-6.49, 2.251, 13.297], [-6.726, 5.775, 12.71], [-1.008, 1.297, 13.413], [-4.45, 5.127, 13.019], [-8.508, 4.898, 13.795], [-1.858, 3.461, 14.244], [-3.842, 1.931, 15.088], [-9.022, 2.099, 15.39], [-1.636, 0.072, 15.638], [-6.177, 0.318, 15.857], [-6.28, 3.041, 17.018], [-1.667, 2.932, 17.172], [-8.831, 0.07, 17.719], [-3.915, 0.213, 17.991], [-8.828, 2.8, 19.004], [-3.962, 3.002, 19.472], [-6.419, 1.298, 19.539], [-1.532, 1.49, 19.851], [-6.568, 4.093, 20.677], [-1.312, 4.319, 20.663], [-8.69, 1.306, 21.927], [-4.178, 0.992, 22.006]]}, "structure_relaxed_in_r2scan": {"lattice_angstrom": [[0.0, 5.61, 0.0], [-9.716, 0.0, 0.0], [-5.171, 1.757, 37.924]], "species": ["Ag", "Ag", "Ag", "Ag", "O", "O", "Ca", "Ca", "Ca", "Ca", "O", "O", "O", "O", "O", "O", "Zn", "Zn", "Zn", "Zn", "Zn", "Zn", "O", "O", "O", "O", "O", "O", "Zn", "Zn", "Zn", "Zn", "Zn", "Zn", "O", "O", "O", "O", "O", "O", "Zn", "Zn", "Zn", "Zn", "Zn", "Zn", "O", "O", "O", "O", "O", "O", "Zn", "Zn", "Zn", "Zn", "Zn", "Zn", "O", "O", "O", "O", "O", "O", "Zn", "Zn", "Zn", "Zn", "Zn", "Zn", "O", "O", "O", "O", "O", "O", "Zn", "Zn", "Zn", "Zn", "Zn", "Zn", "O", "O", "O", "O", "O", "O", "Zn", "Zn", "Zn", "Zn", "Zn", "Zn", "Zn", "Zn", "Zn", "Zn", "O", "Zn", "O", "O", "O", "O", "Zn", "O", "Ca", "Ca", "Ca", "O", "Zn", "O", "O", "O", "Zn", "O", "Zn", "Ca", "O", "Zn", "Ca", "Ca", "Zn", "Ag", "Ag", "Ag", "Ag", "Ca", "Ca", "Ca", "Ca", "Ag", "Ag", "Ag", "Ag", "Ca", "Ca", "Ca", "Ca"], "cartesian_positions_angstrom": [[-8.663, 2.472, -15.171], [-3.747, 2.849, -14.718], [-6.238, 1.212, -14.749], [-1.391, 1.377, -14.243], [-4.849, 5.005, -13.953], [-8.42, 4.661, -13.56], [-6.414, 3.869, -12.865], [-0.7, 4.018, -12.734], [-4.19, 0.881, -12.488], [-8.313, 0.923, -12.426], [-6.491, 5.533, -11.013], [-4.876, 2.75, -10.947], [-8.074, 2.704, -10.906], [-9.696, 5.589, -10.829], [-1.565, 2.955, -10.779], [-3.284, 0.098, -10.619], [-6.427, 1.791, -10.156], [-4.857, 4.591, -10.146], [-8.105, 4.549, -10.152], [-0.07, 1.887, -10.102], [-1.657, 4.797, -10.035], [-3.16, 2.039, -10.076], [-6.47, 1.839, -8.203], [-4.879, 4.653, -8.185], [-8.091, 4.648, -8.2], [-9.716, 1.867, -8.152], [-1.618, 4.701, -8.088], [-3.233, 1.914, -8.126], [-3.272, 0.022, -7.532], [-6.486, 5.589, -7.521], [-8.081, 2.783, -7.525], [-9.688, 5.607, -7.502], [-4.877, 2.8, -7.498], [-1.604, 2.824, -7.476], [-6.481, -0.006, -5.558], [-8.09, 2.799, -5.561], [-3.251, 0.004, -5.556], [-4.867, 2.802, -5.539], [0.012, -0.002, -5.539], [-1.614, 2.807, -5.518], [-8.094, 4.664, -4.894], [0.007, 1.869, -4.893], [-4.86, 4.675, -4.896], [-6.48, 1.859, -4.893], [-1.626, 4.688, -4.901], [-3.241, 1.869, -4.896], [-8.097, 4.675, -2.929], [0.0, 1.87, -2.929], [-4.858, 4.675, -2.929], [-6.478, 1.87, -2.929], [-1.619, 4.675, -2.929], [-3.239, 1.87, -2.929], [-6.478, 0.0, -2.296], [-8.097, 2.805, -2.296], [-3.239, 0.0, -2.296], [-4.858, 2.805, -2.296], [0.0, 0.0, -2.296], [-1.619, 2.805, -2.296], [-6.478, 0.0, -0.316], [-8.097, 2.805, -0.316], [-3.239, 0.0, -0.316], [-4.858, 2.805, -0.316], [0.0, 0.0, -0.316], [-1.619, 2.805, -0.316], [-8.097, 4.675, 0.316], [0.0, 1.87, 0.316], [-4.858, 4.675, 0.316], [-6.478, 1.87, 0.316], [-1.619, 4.675, 0.316], [-3.239, 1.87, 0.316], [-8.097, 4.675, 2.296], [0.0, 1.87, 2.296], [-4.858, 4.675, 2.296], [-6.478, 1.87, 2.296], [-1.619, 4.675, 2.296], [-3.239, 1.87, 2.296], [-6.478, 0.0, 2.929], [-8.097, 2.805, 2.929], [-3.239, 0.0, 2.929], [-4.858, 2.805, 2.929], [0.0, 0.0, 2.929], [-1.619, 2.805, 2.929], [-6.502, 0.013, 4.931], [-8.104, 2.822, 4.9], [-3.249, -0.08, 4.859], [-4.879, 2.871, 4.882], [-0.096, -0.01, 4.914], [-1.621, 2.824, 4.92], [-8.162, 4.718, 5.515], [-0.053, 1.854, 5.646], [-4.876, 4.722, 5.605], [-6.455, 1.892, 5.528], [-1.684, 4.644, 5.701], [-3.241, 1.888, 5.632], [-0.078, 6.086, 7.834], [-4.827, 3.147, 7.687], [-3.419, 6.259, 7.589], [-8.393, 2.692, 7.529], [-8.257, 4.664, 7.543], [-6.541, 5.557, 8.118], [-6.504, 1.93, 7.574], [-3.543, 2.062, 9.065], [-1.754, 4.901, 7.841], [-10.2, 1.737, 9.365], [-1.839, 3.21, 8.986], [-6.891, 6.02, 9.994], [-5.225, 1.908, 10.509], [-8.648, 1.613, 10.935], [-2.112, 6.15, 10.46], [-2.038, 3.912, 10.852], [-6.832, 4.782, 11.433], [-8.31, 3.614, 12.17], [-3.684, 1.196, 11.917], [-10.072, 6.079, 12.307], [-10.369, 4.049, 12.203], [-5.274, 3.691, 12.067], [-3.219, 3.039, 12.357], [-6.664, 2.67, 13.562], [-6.808, 6.24, 12.848], [-1.129, 1.769, 13.576], [-4.603, 5.523, 13.412], [-8.59, 5.372, 13.947], [-1.982, 3.88, 14.489], [-4.029, 2.404, 15.416], [-9.142, 2.524, 15.643], [-1.762, 0.562, 15.843], [-6.407, 0.806, 16.114], [-6.441, 3.528, 17.295], [-1.82, 3.4, 17.426], [-9.018, 0.499, 17.961], [-4.061, 0.658, 18.232], [-8.983, 3.228, 19.265], [-4.126, 3.45, 19.754], [-6.576, 1.701, 19.745], [-1.696, 1.971, 20.093], [-6.72, 4.518, 20.991], [-1.483, 4.801, 20.952], [-8.844, 1.73, 22.169], [-4.339, 1.436, 22.254]]}}], "notes_on_the_results": {"notes": ["in cells 1 and 2 one or more of the contact's atoms have at least four O neighbours, as in their oxide, which the mixed layer's thickness can miss; the barrier is that of this reacted interface", "the relaxation of cell 2 stopped before it had settled, so those values aren't a fully relaxed interface's", "at electron barriers under 0.37 eV the Fermi level is inside r²SCAN's own conduction band, whose electrons may hold the barrier up", "in all of its cells the two crystals have mixed, so the interface isn't abrupt: the barrier there is that of the mixed layer found, and not of the contact's own crystal and face, and the interface energy includes the heat of that reaction, as far as this thin cell and short search let it go", "the search could add or remove atoms at the chemical potentials given, as if from a reservoir, and the interface energy includes what that gained; had the two crystals been their only source, with pure elements left over, the same cells would give −1.41 J/m², or less if those elements reacted in turn"]}, "run_times": ["structure search with the learned potential PET-MAD, 3 runs (112 to 176 atoms): 598 to 778 s each on 16 vCPUs (AMD EPYC).", "r²SCAN relaxation in our DFT code, 2 runs (112 to 139 atoms): 231 to 1,102 s each on 16 vCPUs (Intel Xeon).", "r²SCAN single point in our DFT code (112 atoms): 524 s on 16 vCPUs (Intel Xeon).", "r²SCAN single point in our DFT code (139 atoms): 221 s on 16 vCPUs (Intel Xeon)."]}